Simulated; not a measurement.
{"defect": "a dangling bond on Ga, backed by three As", "passivant": "F", "place": "0.8 Å into the In₀.₅Ga₀.₅As from interface 2, the lower (110) face of In₀.₅Ga₀.₅As under Al₂O₃", "stack": "Al₂O₃ on In₀.₅Ga₀.₅As(110)", "series": ["one dangling bond's passivants (at H118, a dangling bond on Ga, backed by three As) in a stack of Al₂O₃ on In₀.₅Ga₀.₅As(110), by the passivant", "F on the dangling bonds in a stack of Al₂O₃ on In₀.₅Ga₀.₅As(110)"], "model": "The clean cell has 262 atoms and is 11.8 × 12.5 Å in the plane. It repeats 18 Å of In₀.₅Ga₀.₅As and 12 Å of amorphous Al₂O₃, with no vacuum. The cell is a periodic stack of 18 Å of In₀.₅Ga₀.₅As(110), at its own r²SCAN lattice in the plane, and 12 Å of amorphous Al₂O₃, of about 3.2 g/cm³. The alloy is ordered, with In and Ga in alternate (110) planes, and Ga in the outer ones. The channel's two faces have 8 Ga–O, 4 As–Al, 2 Ga–H and 2 As–H bonds. The film has just enough oxygen to close every shell. The learned potentials NEP89 and PET-MAD melted the film and cooled it over about 110 ps, with restraints that kept the faces' chosen bonds, the layers and a small dipole, and kept it from crystallising. It was chosen from several such quenches for a clean gap and a weak field in the channel, in r²SCAN. r²SCAN made and undid 12 defects in it, to let it settle, and relaxed its atoms and its period. A real interface has many local structures, and this is only one model. Its faces' As was allowed to bond to the film's metal but not to O, which sets a large dipole. Six As and two Ga atoms there are threefold. In HSE06 the film's bands, and probably its defects' levels with them, lie 1.5 eV lower against the channel than on a cation-terminated (001) face, and the barrier for electrons is 1.2 eV in place of 2.8. Measured barriers are nearer the latter.", "method": "Plane-wave PAW DFT in our DFT code, with waves that fade out about a cutoff of 510 eV and end at 561, the one k-point (¼, ¼, ¼) and 0.01 eV of Gaussian smearing. The meta-GGA r²SCAN and the screened hybrid HSE06 each relaxed all the atoms, at a fixed lattice. The learned potential PET-MAD, which knows no charge, relaxed 9 starts of the bare defect and 40 with the passivant, and proposed their forms. Rough neutral single points, and then the relaxed states' orbitals, suggested which charges could be stable with the Fermi level between about -1.6 and 2.2 eV on HSE06's scale below. No charge past ±4 was tried, nor past ±2 in a cell that differs from the clean one only by an O atom or an added H. r²SCAN relaxed the likeliest forms, and any that were built by rule, with the charge +1, 0 or −1 when bare and +2, +1 or 0 with the passivant. In each charge that the passivated one held, it also relaxed any new form among the lowest two that another learned potential found from those forms and 32 or more distortions. For the passivated defect that search had two rounds, whose starts and forms are counted together, repeats included. The second had more and other distortions, and handed up to twice as many forms to r²SCAN. HSE06 relaxed the lowest of them, and further starts. Each charge's lowest state was then solved again with a free spin and a search for lower electronic states. A charge counts only if it stays at the defect, and its periodic images are removed by this study's own solution of Komsa and Pasquarello's model for layered dielectrics. The single points are only of the charges that HSE06 holds. So small a cell can't show a shallow level. A layer's band edges are calculated apart, in the same functional on a k-mesh, and lined up by the potential at its inner atoms. They are the bulk material's, and lack a thin layer's confinement, though a monolayer's are those of the lone sheet. A crystal's have r²SCAN's shift from spin–orbit coupling, which nothing else has, and a glass's lie in the tails of its bands. No energy has vibrations or temperature.", "known_errors": "Against 10 measured activation energies of H₂'s reaction with dangling bonds and of the H's loss, with zero-point terms, HSE06 was 0.35 eV off on average (16% of their size). That missed our marks, but beat predicting no change between like cases. The others' mean misses were: HISS 0.36 eV (17%), r²SCAN 0.39 eV (18%). At the Si and Ge of a channel, its barriers counted from H₂ in the gas were on average 0.33 eV too low (21%), and its energies to free an H atom 0.48 eV too high (18%). Some of the measured barriers count from H₂ dissolved in the oxide, which could move that first error by 0.1 eV (6%) either way. Those are all in Si, SiGe, SiC or SiO₂, and no other material's, passivant's or step's energy was checked. r²SCAN's anharmonic X–H stretches were on average 2.6% from 12 measured ones, some of them on free surfaces. That failed our check, as it did no better between like cases than predicting no change. Against 10 measured levels of dangling bonds at Si and SiC under SiO₂, HSE06 was 0.58 eV off on average (28% of the gap). That failed our check, as it did no better between like cases than predicting no change. On Si its +1/0 levels were on average 0.31 eV too low (28%), and its 0/−1 levels 0.13 eV too high (12%). On SiC those of a C adatom over a second-layer C, which may not be the measured centre, were 2.01 eV too high (62%). Against 46 measured levels of main-group defects in bulk crystals, placed in the middle of such stacks' channels, HSE06 gave a value for 43, and was 0.13 eV off on average (7% of the gap). That missed our marks, but beat predicting no change between like cases. Against 24 measured levels of transition metals placed likewise, HSE06 was 0.18 eV off on average (13% of the gap). That passed our check. Against 9 measured levels in insulators, which are less surely assigned, HSE06 gave a value for 7, and was 0.54 eV off on average (8% of the insulator's calculated gap), mostly too low. That missed our marks, but beat predicting no change between like cases. Against 36 measured valence offsets at insulators, HSE06 was 0.73 eV off on average (36% of their size), mostly too low. That missed our marks, but beat predicting no change between like cases. HSE06's isotropic hyperfine couplings were a median of 22% from 9 measured ones. That missed our marks, but beat predicting no change between like cases. This stack's HSE06 barrier for holes from In₀.₅Ga₀.₅As into amorphous Al₂O₃, as a mean over its interfaces, is 1.04 eV (39%) over one laboratory's measurement. This stack's HSE06 barrier for electrons from the valence edge of In₀.₅Ga₀.₅As into amorphous Al₂O₃, as a mean over its interfaces, is 1.63 eV (48%) under the median of 2 laboratories' measurements. A 4×4 k-mesh moved r²SCAN's formation energies of seven defects by up to 0.03 eV (about 1%) in a stack on Si that is 12 Å wide, and a Si vacancy's by 0.18 eV (about 5%) in one of 11 Å. The search for forms had one round unless the method says two, and it can miss a lower one, above all in a glass. After one round, a harder search put some charge over 0.1 eV lower in r²SCAN in 18 of 70 random defects, by 0.55 eV on average (19% of those formation energies) and up to 1.3. After two, a third round did so in 8 of 50 others, by 0.47 eV on average (23% of those formation energies) and up to 1.0. A state with fewer than two unpaired electrons had our DFT code's light search for lower electronic states, and its standard one lowered none of 180 such states. In 139 defects, VASP's r²SCAN levels on the same structures differed by 0.02 eV on average (0.8% of the first layer's HSE06 gap). In 73 cases drawn at random, a wider search from another seed found a passivated form over 0.1 eV lower in r²SCAN for 21, by up to 3.44 eV (74% of its binding energy). In 69 cases, VASP's r²SCAN binding energy on the same structures differed by 0.03 eV on average (0.5%).", "notes": ["The stack was built round an H atom at this site, so a larger passivant may have less room than one that was there as the insulator grew.", "In each charge the search preferred forms in which the passivant stays as a cap on that atom. One with other bonds can be lower.", "The lone interstitial: In HSE06's charge −1 it brings the new bond Ga28–F263.", "Bare: At a level outside the gap of In₀.₅Ga₀.₅As, one of the two charges would in time give its carrier to those bands. It stays at the defect here, since this thin cell's gap is wider or its own atoms hold it.", "With the passivant: In r²SCAN charge 0 lies 0.81 eV lower, by its relaxation alone, once the defect has moved to a site nearby, which isn't counted here.", "With the passivant: Other charges were tried only in r²SCAN, which gave none that HSE06 took up. This cell can't show a shallow level."], "conventions": "Edges, levels and orbitals count from each functional's own valence edge of In₀.₅Ga₀.₅As, where that layer comes nearest to the bare defect, though a lone interstitial inside that layer counts from the edge at its own place. A built-in field makes that edge vary with depth, which moves any energy that changes the charge. A binding energy is what it takes to remove the passivant, and a reaction energy is negative where passivation gives energy off. An energy at an edge or at mid-gap has the Fermi level there in In₀.₅Ga₀.₅As, and each defect in its lowest held charge. Atoms keep their numbers in the clean stack, added ones follow those, and z runs across the layers. Each near atom is at its periodic image nearest the defect, so a bond may cross the cell's edge. An IAO charge is an atom's charge in our DFT code's intrinsic atomic orbitals.", "band_edges_eV": {"HSE06": {"In₀.₅Ga₀.₅As": {"valence": 0.0, "conduction": 0.52}, "amorphous Al₂O₃": {"valence": -3.28, "conduction": 2.16}}, "HISS": {"In₀.₅Ga₀.₅As": {"valence": 0.0, "conduction": 0.84}, "amorphous Al₂O₃": {"valence": -3.83, "conduction": 2.68}}, "TASK": {"In₀.₅Ga₀.₅As": {"valence": 0.0, "conduction": 0.83}, "amorphous Al₂O₃": {"valence": -2.86, "conduction": 3.26}}, "r²SCAN": {"In₀.₅Ga₀.₅As": {"valence": 0.0, "conduction": 0.19}, "amorphous Al₂O₃": {"valence": -2.64, "conduction": 1.74}}, "G₀W₀ from HSE06, in the bulk crystal, on HSE06's scale, with no like correction to the defect's levels": {"known_error": "G₀W₀'s edges aren't shown to be better than the hybrids'. It has no vertex terms or vibrations, its gap of Si is 1.41 eV, or 26% over the 1.12 measured at room temperature, and a start from r²SCAN made seven crystals' gaps 6 to 15% narrower.", "In₀.₅Ga₀.₅As": {"valence": -0.53, "conduction": 0.14}}}, "binding_energy_eV": {"against a free F atom": {"with both in charge 0": {"HSE06": 5.26, "HISS": 5.38, "r²SCAN": 5.44}, "at the valence edge": {"HSE06": 4.03, "HISS": 3.95, "r²SCAN": 4.53}, "at mid-gap": {"HSE06": 4.29, "HISS": 4.37, "r²SCAN": 4.63}, "at the conduction edge": {"HSE06": 4.55, "HISS": 4.79, "r²SCAN": 4.72}}, "against interstitial F, as found at one place 8.0 Å into the In₀.₅Ga₀.₅As": {"at the valence edge, where HSE06 gives that the charge −1": {"HSE06": 1.43, "r²SCAN": 1.33}, "at mid-gap, where HSE06 gives that the charge −1": {"HSE06": 1.43, "r²SCAN": 1.33}, "at the conduction edge, where HSE06 gives that the charge −1": {"HSE06": 1.43, "r²SCAN": 1.33}}}, "reaction_energy_at_mid-gap_eV": {"exchanging atoms with F₂ molecules": {"HSE06": -3.52, "HISS": -3.72, "r²SCAN": -3.77}, "from HF, giving off 1/2 H₂": {"HSE06": -0.61, "HISS": -0.68, "r²SCAN": -0.95}}, "effect on the gap of In₀.₅Ga₀.₅As": {"bare, it has the charge +1 across the gap, as a fixed charge or an ionised donor; with the passivant, it is neutral across the gap": ["HSE06", "HISS", "r²SCAN"]}, "lowest_held_charges_as_the_Fermi_level_rises_through_that_gap": {"bare": {"HSE06": ["+1"], "HISS": ["+1"], "TASK": ["+1"], "r²SCAN": ["+1"]}, "passivated": {"HSE06": ["0"], "HISS": ["0"], "r²SCAN": ["0"]}}, "charge_transition_levels_eV": {"bare": {"+1/0": {"HSE06": 1.23, "HISS": 1.44, "TASK": 1.09, "r²SCAN": 0.91}, "0/−1": {"HSE06": 1.24, "HISS": 1.52, "TASK": 1.29, "r²SCAN": 0.99}}, "passivated": "No deep level was found."}, "agreement_of_the_functionals": {"spread_of_the_binding_energy_at_mid-gap": "0.34 eV, or 8% of HSE06's binding energy", "all_give_the_reaction_with_the_elements_one_sign": true, "all_give_one_effect_on_the_gap": true}, "bare_at_mid-gap_in_HSE06": [{"charge": "+1", "net_spin_moment_mu_B": 0, "atoms": [{"atom": "Ga5", "bonds_angstrom": {"As17": 2.429, "As6": 2.46, "As1": 2.465}, "bond_angles_degrees": [113.7, 122.4, 122.9], "iao_charge": 0.24, "iao_charge_in_the_clean_stack": 0.08}], "largest_move_of_a_host_atom_angstrom": {"within 5 Å": 0.57, "beyond": 0.07}, "included_correction_for_periodic_images_eV": 0.06}], "passivated_in_HSE06": [{"charge": "0", "net_spin_moment_mu_B": 0, "atoms": [{"atom": "F263", "bonds_angstrom": {"Ga5": 1.812}, "iao_charge": -0.56}, {"atom": "Ga5", "bonds_angstrom": {"F263": 1.812, "As17": 2.481, "As6": 2.512, "As1": 2.527}, "bond_angles_degrees": [102.8, 102.8, 104.6, 110.5, 116.2, 117.8], "iao_charge": 0.46, "iao_charge_in_the_clean_stack": 0.08}], "new_bonds_angstrom": {"Ga5–F263": 1.81}, "largest_move_of_a_host_atom_angstrom": {"within 5 Å": 0.21, "beyond": 0.16}, "included_correction_for_periodic_images_eV": 0.0, "near_atoms_angstrom": {"Ga5": [-0.59, -0.03, 0.68], "F263": [0.59, 0.03, -0.68], "As17": [0.88, -0.07, 2.68], "As6": [-1.99, 2.02, 0.3], "As1": [-1.95, -2.12, 0.26], "O233": [-1.18, 1.02, -2.88], "Al255": [-0.3, -0.33, -3.67], "O202": [1.3, -0.63, -3.41], "Al257": [-0.33, 2.62, -2.78], "O207": [1.37, -3.38, -1.28], "O117": [0.67, 3.64, -1.83], "Al221": [2.87, -2.61, -1.49], "O261": [-1.09, -1.95, -3.56], "Ga4": [-0.85, 4.07, 0.94], "As12": [3.77, 2.02, 0.27], "In15": [-3.33, 1.99, 2.56], "In18": [-3.37, -2.11, 2.47], "O195": [0.75, 2.2, -4.17], "Ga27": [-0.46, -0.09, 4.76]}}], "charges_tried_and_not_held_with_the_passivant": {"r²SCAN": {"+2": "a hole lay in the stack's own filled states, wholly or in part", "+1": "the charge or a change of bonds went elsewhere in the stack"}}, "run_times": ["r²SCAN relaxation in our DFT code, 22 runs (261 to 263 atoms): 150 to 615 s each on 16 vCPUs (AMD EPYC, AMD EPYC 9755, Intel Xeon, Intel Xeon 6975P-C).", "search of the defect's forms with the learned potential PET-MAD, 5 runs (261 to 263 atoms): 148 to 387 s each on 16 vCPUs (AMD EPYC).", "r²SCAN single point with a search for lower states in our DFT code, 7 runs (261 to 263 atoms): 119 to 367 s each on 32 vCPUs (AMD EPYC, AMD EPYC 9755, Intel Xeon).", "r²SCAN rough single points on the proposed forms in our DFT code, 7 runs (261 to 263 atoms): 60 to 354 s each on 16 vCPUs (AMD EPYC, AMD EPYC 9755, Intel Xeon, Intel Xeon 6975P-C).", "r²SCAN relaxation in our DFT code, 9 runs (261 to 263 atoms): 173 to 2,503 s each on 32 vCPUs (AMD EPYC, AMD EPYC 9755, Intel Xeon).", "HSE06 relaxation in our DFT code, 4 runs (261 to 262 atoms): 20 to 40 s each on one H200.", "HSE06 single point with a search for lower states in our DFT code, 4 runs (261 to 262 atoms): 54 to 59 s each on one H200.", "HISS single point with a search for lower states in our DFT code, 3 runs (261 atoms): 71 to 73 s each on one H200.", "HISS single point with a search for lower states in our DFT code, 2 runs (262 atoms): 74 to 85 s each on one H100.", "TASK single point with a search for lower states in our DFT code, 4 runs (261 to 262 atoms): 118 to 182 s each on 32 vCPUs (AMD EPYC, Intel Xeon).", "relaxations with a learned potential, and not DFT, 7 runs (262 to 263 atoms): 6 to 13 s each on one shared H100.", "HSE06 relaxation in our DFT code (262 atoms): 596 s on 32 vCPUs (Intel Xeon).", "HSE06 single point with a search for lower states in our DFT code, 4 runs (262 to 263 atoms): 56 to 62 s each on one H100.", "r²SCAN relaxation in our DFT code, 6 runs (263 atoms): 14 to 23 s each on one H100.", "r²SCAN single point with a search for lower states in our DFT code (263 atoms): 20 s on one H100.", "HSE06 relaxation in our DFT code, 6 runs (263 atoms): 22 to 77 s each on one H100."]}